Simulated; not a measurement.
{"formula": "AgTeO3", "space_group": "P2_1/m", "property": "refractive index and optical absorption", "method": {"name": "r²SCAN by independent particles, moved to HSE06's gap, without excitons, local fields, phonons or spin–orbit coupling", "program": "dft", "known_error": "In our tests on 54 crystals with direct gaps over 1.2 eV, it missed the refractive index measured below the gap by 3% on average, while Abbe numbers were about a quarter too high, and absorption near the edge was often only half the measured."}, "notes": ["If p, d or f levels of Te form a band edge, spin–orbit coupling mixes them, which can brighten a weak or forbidden transition, though not one that parity forbids, and can shrink the spread between polarisations.", "The onsets share the error of HSE06's gap. In our tests on 80 compounds of Cu or Ag, HSE06 missed the measured gap by 0.35 eV on average, and was usually too narrow.", "The remaining notes are on the crystal's structure and ground state.", "r²SCAN puts Cu's and Ag's filled d levels too high, so such a compound's gap is typically 0.8 to 1.5 eV too narrow, and can close."], "values": {"refractive_index_at_long_wavelengths": 2.16, "electronic_permittivity": 4.68, "refractive_index_at_589_nm": 2.25, "refractive_index_at_589_nm_by_polarisation": {"along c": 2.19, "along b": 2.28, "perpendicular to the bc plane": 2.29}, "birefringence_at_long_wavelengths": 0.073, "birefringence_at_589_nm": 0.097, "abbe_number": 15, "onset_of_direct_absorption_at_1_per_μm_eV": 3.01, "onset_above_band_gap_eV": 0.32, "onset_of_direct_absorption_at_10_per_μm_eV": 3.49, "direct_absorption_at_589_nm_per_μm": 0, "efficiency_of_an_ideal_solar_cell_0.5_μm_thick_by_direct_absorption_percent": 4.4}, "structure": {"cell": {"a": 5.484, "b": 7.414, "c": 6.94, "beta": 101.42}, "sites": [["Ag", "2a", 0, 0, 0], ["Ag", "2e", 0.4301, 0.25, 0.1775], ["Te", "2c", 0, 0, 0.5], ["Te", "2e", 0.5171, 0.25, 0.6816], ["O", "2e", 0.6614, 0.25, 0.9448], ["O", "2e", 0.9021, 0.25, 0.4367], ["O", "4f", 0.2271, 0.0108, 0.3253], ["O", "4f", 0.2626, 0.0639, 0.7224]], "relaxed_in": "r²SCAN", "starting_structure": "a calculated one from the Materials Project"}, "ground_state": {"method": "r²SCAN", "program": "dft", "energy_above_hull_meV_per_atom": 0, "magnetic_order": "none"}, "notes_on_the_results": {"notes": ["Every transition is moved up by 1.07 eV, which makes the least direct gap 2.88 eV, as in HSE06. The band gap in HSE06 is 2.69 eV, and without phonons nothing is absorbed between the two.", "The transition across r²SCAN's least direct gap, at Γ, is forbidden or nearly so: its Kane energy 2|p|²/m is under 0.01 eV. No transition at that point up to 3.0 eV higher has a mean Kane energy of 1 eV.", "Some polarisation reaches 1 per μm at 2.96 eV, and at 3.23 eV all of them do, a spread of 0.27 eV. The first polarisation lies at 3° from a and the last at 6° from c, 70° apart.", "Up to 10 eV, the mean ε₂, smoothed, has a peak of 5.1 at 6.9 eV.", "Sunlight (AM1.5G) offers 4.1 mA/cm² above the band gap of 2.69 eV, of which a film 500 nm thick on a mirror, with no reflection at its front, absorbs 2.0 by direct transitions. With only the radiative loss of a perfect absorber with that gap, a film's efficiency would be 4.4%."]}, "run_times": {"this_property": ["HSE06 single point with band energies (20 atoms, 45 k-points, bands at 1 k-point): 40 s on 16 vCPUs (AMD EPYC).", "r²SCAN single point with independent-particle optics, 2 runs (20 atoms, 60 k-points): 24 s (1 k-point for the optics, 29 empty bands) and 8.6 min (60 empty bands) on 4 vCPUs (AMD EPYC).", "Together these used 47 vCPU-minutes."]}}